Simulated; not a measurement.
{"title": "On MnCl₂(10-14), one Mn atom takes 1 acac in exchange for the surface's halide", "sort": "ligand exchange", "process": "A model of a step in thermal atomic layer etching. Materials and reagents are varied systematically, so this pair needn't be a known or workable etch.", "surface": "MnCl₂(10-14). The reacting atom is one of the top Mn atoms, chosen for its low coordination. It starts with 5 Cl as neighbours, of which no Cl is terminal.", "notation": "Each energy is that of its equation's right side less the left, so it's negative where energy is released. What isn't in square brackets is a gas. acac is acetylacetonate.", "series": [{"series": "On chlorides, heavier halides and chlorinated surfaces, a metal atom takes 1 acac in exchange for the surface's halide", "what_changes": "the surface", "here": "MnCl₂(10-14)"}, {"series": "On the (10-14) face of a dichloride of the CdCl₂ type, a metal atom takes 1 acac in exchange for the surface's halide", "what_changes": "the compound", "here": "MnCl₂"}, {"series": "On MnCl₂(10-14), one Mn atom takes 1 of an anionic ligand in exchange for the surface's halide", "what_changes": "the ligand", "here": "acac"}, {"series": "On MnCl₂(10-14), one Mn atom takes one acac after another", "what_changes": "their number", "here": 1}], "method": {"slab": "The slab was cut from the crystal, at r²SCAN+rVV10's lattice, as a stoichiometric and nonpolar one whose ending the learned potential PET-MAD chose. Both its sides were relaxed in r²SCAN+rVV10 before its lowest atoms were held. Its ions start in high spin, all parallel. The searches for lower electronic states keep that order, and no Hubbard U is used. For this record DFT relaxed all but the 18 held atoms of the slab's 72 (Mn₂₄Cl₄₈), in a periodic cell of 13.15 by 13.15 Å at 66° (1.58 nm²) that is 27.5 Å high.", "dft": "Plane-wave PAW DFT in our DFT code, with a cutoff of 570 eV (around which the plane waves fade out), the Γ point alone, Gaussian smearing of 0.02 eV and a dipole correction. Each gas is one molecule in a box, at the same cutoff. Structures were converged on r²SCAN+rVV10's own forces, to 0.03 eV/Å unless a doubt says otherwise, by our optimiser, in which a learned potential only chooses the next point. Each energy is then a single point with a search for lower electronic states, magnetic ones included. The values in HSE06-D3(BJ), rev-vdW-DF2, RPBE and ωB97M-V are such single points on r²SCAN+rVV10's structures, and not those methods' own minima or saddles. RPBE has no dispersion term, so can put a state that dispersion binds, as it does a large adsorbed molecule, far too high.", "search": "Each changed surface was searched with the potential PET-MAD-S 1.6, learned from r²SCAN without spin, with D3(BJ) added, in 144 to 480 relaxations from random starts, short hot dynamics, ligands placed anew and hops of anions. That potential was shown Mg in place of Mn. The lowest forms were then annealed and ranked again by a second learned potential, for further starts. Only forms in which every ligand is whole and bonded to the reacting atom, and no other metal atom has moved by over 1.6 Å, were counted. Those counts include a deeper search, from new starts and with more moves of anions, for the surface without its Mn atom and 2 Cl. The vacancy was also searched without the limit on moves, which gained 0.1 eV at most. Molecules' shapes and spins were searched with the learned potential OrbMol-v2. DFT relaxed the lowest one or few of each, and its own lowest is given. A lower form may exist.", "crystal": "The bulk crystal is MnCl₂ in the space group R-3m, relaxed in r²SCAN+rVV10, with a 7×7×7 mesh of k-points. It starts as a ferromagnet, and its largest moment in μB ends at 4.6 in HSE06-D3(BJ), 4.6 in RPBE, 4.5 in rev-vdW-DF2, 4.6 in r²SCAN+rVV10 and 4.6 in ωB97M-V."}, "known_errors": ["This sort missed our check against the temperatures at which chlorosilanes and TiCl₄ begin to etch fluoride powders, which tests only an order. Over 17 cases, the energy of an atom's whole removal from one flat face in r²SCAN+rVV10 put 28 of 38 like pairs (74%) in the measured order, where the mark was 75% and chance gives 50%. Those cases rest on seven slabs, and no other ligand or sort of surface was tested.", "A search with twice the effort and another seed led DFT to a form of one of the changed surfaces over 0.1 eV lower in 11 of 46 repeated cases (by up to 1.33 eV). Those repeats were made without any deeper search. On halides, slabs with 1.5 to 2.1 times the atoms changed 12 cases' energies by 0.076 eV on average (2.1% of their mean size), and by at most 0.22. VASP, on the same structures and where it found the same total moments, changed 26 cases' energies by 0.035 eV on average (1.3% of their mean size), and by at most 0.18. A finer k-mesh changed 24 cases' energies by 0.007 eV on average (0.2% of their mean size), and by at most 0.08.", "With two or more ligands on the atom, one search alone can miss a far lower form. ", "Molecules and crystals passed our check of the changes between like cases, against measured or tabulated enthalpies, which include the vibrations that these energies lack. r²SCAN+rVV10's mean errors, with their shares of the enthalpies' mean size, were 0.17 eV (5%) for 19 sublimations of halides, 0.10 eV (9%) for 13 gaseous dimers and adducts, 0.31 eV (33%) for 9 gas reactions that each exchange two to four F for Cl (half of it from InF₃ alone) and 0.33 eV (35%) for 4 reactions that form gaseous acetylacetonates. In the first two groups its values mostly lie above the enthalpies. On r²SCAN+rVV10's structures the four shares were 4, 8, 50 and 52% in HSE06-D3(BJ); 11, 10, 39 and 46% in rev-vdW-DF2; 43, 42, 41 and 53% in RPBE; 4, 5, 35 and 24% in ωB97M-V.", "Energies are electronic ones, extrapolated to no smearing, with no zero-point, thermal or entropy terms and no spin–orbit coupling. They hold for this slab and coverage, and the slab's size wasn't varied for this case.", "These are differences between minima. No barrier was calculated, nor any decomposition of the ligands, and each gas is the one written molecule, though some would condense or form larger ones."], "values": [{"quantity": "energy to take up the last ligand from its acid", "definition": "[the starting surface] + Hacac → [the surface with 1 acac on its Mn atom and 1 Cl fewer] + HCl", "eV": {"r²SCAN+rVV10": 0.18, "HSE06-D3(BJ)": 0.25, "rev-vdW-DF2": 0.24, "RPBE": 0.74, "ωB97M-V": 0.09}, "agreement": "The 4 methods with dispersion agree on the sign, and span 0.16 eV, or 89% of r²SCAN+rVV10's value. RPBE, without dispersion, has the same sign as r²SCAN+rVV10."}, {"quantity": "energy for the atom to leave with its ligands", "definition": "[the surface with 1 acac on its Mn atom and 1 Cl fewer] → [the surface without its Mn atom and 2 Cl] + MnCl(acac)", "eV": {"r²SCAN+rVV10": 2.48, "HSE06-D3(BJ)": 2.63, "rev-vdW-DF2": 1.97, "RPBE": 0.37, "ωB97M-V": 2.76}, "agreement": "The 4 methods with dispersion agree on the sign, and span 0.79 eV, or 32% of r²SCAN+rVV10's value. RPBE, without dispersion, has the same sign as r²SCAN+rVV10."}, {"quantity": "energy for the atom to leave as its plain halide", "definition": "[the starting surface] → [the surface without its Mn atom and 2 Cl] + MnCl₂", "eV": {"r²SCAN+rVV10": 2.81, "HSE06-D3(BJ)": 3.01, "rev-vdW-DF2": 2.31, "RPBE": 1.07, "ωB97M-V": 3.09}, "agreement": "The 4 methods with dispersion agree on the sign, and span 0.78 eV, or 28% of r²SCAN+rVV10's value. RPBE, without dispersion, has the same sign as r²SCAN+rVV10."}, {"quantity": "energy of the whole removal from this site", "definition": "[the starting surface] + Hacac → [the surface without its Mn atom and 2 Cl] + MnCl(acac) + HCl", "eV": {"r²SCAN+rVV10": 2.65, "HSE06-D3(BJ)": 2.88, "rev-vdW-DF2": 2.21, "RPBE": 1.11, "ωB97M-V": 2.84}, "agreement": "The 4 methods with dispersion agree on the sign, and span 0.67 eV, or 25% of r²SCAN+rVV10's value. RPBE, without dispersion, has the same sign as r²SCAN+rVV10."}, {"quantity": "energy of the whole removal from the bulk crystal", "definition": "[one Mn atom's share of the bulk crystal] + Hacac → MnCl(acac) + HCl", "eV": {"r²SCAN+rVV10": 2.13, "HSE06-D3(BJ)": 2.28, "rev-vdW-DF2": 1.8, "RPBE": 0.9, "ωB97M-V": 2.23}, "agreement": "The 4 methods with dispersion agree on the sign, and span 0.48 eV, or 23% of r²SCAN+rVV10's value. RPBE, without dispersion, has the same sign as r²SCAN+rVV10."}], "states": {"about": "All of these are r²SCAN+rVV10's, unless a key names another method. An atom's number is its place in the cell, and a bonded neighbour is any atom within about 1.3 times the sum of the covalent radii. Atoms' moments are Hirshfeld's. A slab's gap and edges are those of the whole thin slab at its k-points, surface states and underside included, so they aren't the material's own. Where a molecule has no bound empty level, its LUMO is a state of its box. The dipole is the whole cell's, and is positive where its positive end is on top. Numbers differ from state to state. Positions are those of the reacting atom, its ligands and their bonded neighbours, or of the atoms around a vacancy, with the vacuum along +z.", "each": [{"state": "the starting surface", "formula": "Mn₂₄Cl₄₈", "bonded_neighbours_Å": {"Mn10": "Cl62 2.41, Cl61 2.41, Cl28 2.46, Cl59 2.59, Cl60 2.59"}, "bonds_that_tie_it_to_the_surface_Å": {"Mn10": [2.41, 2.41, 2.46, 2.59, 2.59]}, "bader_charges_e": {"Mn10": 1.41}, "moments_muB": {"cell": 120.0, "Mn10": 4.63, "sizes on the other Mn": "4.61 to 4.63"}, "gap_eV": {"r²SCAN+rVV10": 2.5, "HSE06-D3(BJ)": 4.2}, "band_edges_from_the_vacuum_eV": {"r²SCAN+rVV10": {"highest_filled": -6.2, "lowest_empty": -3.71}, "HSE06-D3(BJ)": {"highest_filled": -7.09, "lowest_empty": -2.89}}, "dipole_e_Å": 0.0, "positions_Å": "Mn10 12.88 0.41 13.81; Cl28 13.06 0.14 11.37; Cl59 15.41 -0.12 13.95; Cl60 12.34 -2.12 13.95; Cl61 13.61 2.65 14.31; Cl62 10.54 0.65 14.31"}, {"state": "the surface with 1 acac on its Mn atom and 1 Cl fewer", "formula": "Mn₂₄C₅H₇O₂Cl₄₇", "other_starts_relaxed_by_dft_lie_higher_by_eV": [0.0, 0.31], "bonded_neighbours_Å": {"Mn10": "O72 2.11, Cl61 2.43, Cl28 2.46, Cl60 2.53, Cl59 2.62"}, "bonds_that_tie_it_to_the_surface_Å": {"Mn10": [2.43, 2.46, 2.53, 2.62]}, "ligands'_bonds_to_metal_atoms_Å": ["acac: O72–Mn10 2.11, O72–Mn15 2.23, O78–Mn15 2.03"], "rise_from_its_starting_place_Å": 0.08, "bader_charges_e": {"Mn10": 1.45, "O72": -1.29, "O78": -1.24, "sum over the ligands": -0.73}, "moments_muB": {"cell": 120.0, "Mn10": 4.63, "sizes on the other Mn": "4.60 to 4.63"}, "gap_eV": {"r²SCAN+rVV10": 2.2, "HSE06-D3(BJ)": 4.05}, "band_edges_from_the_vacuum_eV": {"r²SCAN+rVV10": {"highest_filled": -5.29, "lowest_empty": -3.09}, "HSE06-D3(BJ)": {"highest_filled": -6.34, "lowest_empty": -2.29}}, "dipole_e_Å": 0.53, "positions_Å": "Mn10 12.91 0.28 13.89; Mn15 10.01 -1.77 14.21; Cl28 13.05 0.13 11.44; Cl59 15.49 -0.15 13.97; Cl60 12.57 -2.23 13.96; Cl61 13.64 2.57 14.25; O72 10.97 0.18 14.69; C73 10.47 0.88 15.69; C74 10.71 2.35 15.69; C75 9.78 0.31 16.75; C76 9.62 -1.07 17.00; C77 8.95 -1.50 18.28; O78 9.98 -1.99 16.22; H79 10.76 2.74 14.68; H80 11.67 2.56 16.17; H81 9.94 2.87 16.25; H82 9.39 1.00 17.49; H83 9.44 -2.39 18.66; H84 7.91 -1.77 18.04; H85 8.93 -0.71 19.03"}, {"state": "Hacac", "formula": "C₅H₈O₂", "bonded_neighbours_Å": {"H1": "O8 1.03"}, "bader_charges_e": {"H1": 0.65, "O8": -1.2}}, {"state": "HCl", "formula": "HCl", "bonded_neighbours_Å": {"H1": "Cl2 1.28"}, "bader_charges_e": {"H1": 0.29, "Cl2": -0.29}}, {"state": "the surface without its Mn atom and 2 Cl", "formula": "Mn₂₃Cl₄₆", "bonded_neighbours_Å": {"Cl27": "Mn22 2.41, Mn23 2.41", "Cl58": "Mn21 2.30, Mn22 2.53", "Cl59": "Mn14 2.30, Mn23 2.53", "Mn22": "Cl27 2.41, Cl58 2.53, Cl52 2.53, Cl57 2.61, Cl48 2.61, Cl46 2.66", "Mn23": "Cl27 2.41, Cl59 2.53, Cl52 2.53, Cl44 2.61, Cl55 2.61, Cl50 2.66", "Mn21": "Cl58 2.30, Cl63 2.35, Cl57 2.43, Cl56 2.44", "Mn14": "Cl59 2.30, Cl60 2.35, Cl44 2.43, Cl45 2.44"}, "moments_muB": {"cell": 115.0, "sizes on the other Mn": "4.60 to 4.63"}, "gap_eV": {"r²SCAN+rVV10": 2.47, "HSE06-D3(BJ)": 4.17}, "dipole_e_Å": 0.17, "positions_Å": "Mn14 9.83 -2.12 13.86; Mn21 16.43 2.19 13.86; Mn22 15.44 -0.28 11.58; Mn23 12.49 -2.21 11.58; Cl27 13.07 0.13 11.41; Cl58 15.49 0.10 14.08; Cl59 12.12 -2.10 14.08"}, {"state": "MnCl(acac)", "formula": "MnC₅H₇O₂Cl", "bonded_neighbours_Å": {"Mn1": "O3 1.98, O9 1.98, Cl2 2.20"}, "bader_charges_e": {"Mn1": 1.43, "Cl2": -0.71, "O3": -1.26, "O9": -1.26}, "moments_muB": {"molecule": 5.0, "Mn1": 4.64, "Cl2": 0.13}, "homo_lumo_gap_eV": {"r²SCAN+rVV10": 2.29, "HSE06-D3(BJ)": 3.83}, "positions_Å": "Mn1 7.91 9.46 8.00; Cl2 6.38 10.87 7.31; O3 8.53 8.81 9.77; C4 9.45 7.96 10.01; C5 9.69 7.67 11.46; C6 10.22 7.32 9.03; C7 10.09 7.51 7.65; C8 10.98 6.76 6.71; O9 9.25 8.30 7.10; H10 9.95 8.60 11.97; H11 8.77 7.31 11.91; H12 10.48 6.94 11.62; H13 10.97 6.63 9.37; H14 10.36 6.17 6.03; H15 11.53 7.47 6.10; H16 11.68 6.11 7.23"}, {"state": "MnCl₂", "formula": "MnCl₂", "bonded_neighbours_Å": {"Mn1": "Cl2 2.16, Cl3 2.16"}, "bader_charges_e": {"Mn1": 1.31, "Cl3": -0.66}, "moments_muB": {"molecule": 5.0, "Mn1": 4.75, "Cl2": 0.13, "Cl3": 0.13}}]}, "run_times": ["r²SCAN+rVV10 relaxation in our DFT code, with the learned potential PET-MAD choosing the steps, 6 runs (69 to 85 atoms): 179 to 374 s each on 16 vCPUs (AMD EPYC).", "r²SCAN+rVV10 single point in our DFT code, with a search for lower electronic states, 6 runs (69 to 85 atoms): 123 to 155 s each on 16 vCPUs (AMD EPYC).", "search for low forms with the learned potential PET-MAD and D3(BJ), 5 runs (69 to 85 atoms): 584 to 1,474 s each on 16 vCPUs (AMD EPYC, Intel Xeon).", "search for low forms with the learned potential PET-MAD and D3(BJ) (72 atoms): 858 s on 32 vCPUs (AMD EPYC).", "rev-vdW-DF2 single point in our DFT code, with a search for lower electronic states, 4 runs (69 to 85 atoms): 45 to 69 s each on 16 vCPUs (AMD EPYC).", "RPBE single point in our DFT code, with a search for lower electronic states, 4 runs (69 to 85 atoms): 33 to 42 s each on 16 vCPUs (AMD EPYC).", "HSE06-D3(BJ) single point in our DFT code, with a search for lower electronic states, 3 runs (69 to 72 atoms): 20 to 24 s each on one H200.", "ωB97M-V single point in our DFT code, with a search for lower electronic states, 3 runs (69 to 85 atoms): 53 to 72 s each on one H200.", "anneals by molecular dynamics, and relaxations with a learned potential, and not DFT, 3 runs (69 to 85 atoms): 86 to 120 s each on one shared H100.", "HSE06-D3(BJ) single point in our DFT code, with a search for lower electronic states (85 atoms): 27 s on one H100.", "search for a molecule's low forms with the learned potential OrbMol-v2, 4 runs (2 to 16 atoms): 9 to 345 s each on 8 vCPUs (AMD EPYC).", "r²SCAN+rVV10 relaxation of a molecule in our DFT code, with the learned potential OrbMol-v2 choosing the steps, 4 runs (2 to 16 atoms): 13 to 108 s each on 16 vCPUs (AMD EPYC).", "r²SCAN+rVV10 single point of a molecule in our DFT code, with a search for lower electronic states, 3 runs (2 to 15 atoms): 37 to 61 s each on 8 vCPUs (AMD EPYC).", "rev-vdW-DF2 single point of a molecule in our DFT code, with a search for lower electronic states, 3 runs (2 to 15 atoms): 21 to 35 s each on 8 vCPUs (AMD EPYC).", "RPBE single point of a molecule in our DFT code, with a search for lower electronic states, 3 runs (2 to 15 atoms): 9 to 20 s each on 8 vCPUs (AMD EPYC).", "HSE06-D3(BJ) single point of a molecule in our DFT code, with a search for lower electronic states, 2 runs (3 to 15 atoms): 13 to 15 s each on one H200.", "ωB97M-V single point of a molecule in our DFT code, with a search for lower electronic states, 3 runs (3 to 16 atoms): 21 to 28 s each on one H200.", "HSE06-D3(BJ) single point of a molecule in our DFT code, with a search for lower electronic states (2 atoms): 17 s on 8 vCPUs (AMD EPYC).", "ωB97M-V single point of a molecule in our DFT code, with a search for lower electronic states (2 atoms): 60 s on 8 vCPUs (AMD EPYC).", "ωB97M-V single point in our DFT code, with a search for lower electronic states (69 atoms): 72 s on one H100.", "r²SCAN+rVV10 single point of a molecule in our DFT code, with a search for lower electronic states (16 atoms): 73 s on 16 vCPUs (AMD EPYC).", "rev-vdW-DF2 single point of a molecule in our DFT code, with a search for lower electronic states (16 atoms): 42 s on 16 vCPUs (AMD EPYC).", "RPBE single point of a molecule in our DFT code, with a search for lower electronic states (16 atoms): 21 s on 16 vCPUs (AMD EPYC).", "HSE06-D3(BJ) single point of a molecule in our DFT code, with a search for lower electronic states (16 atoms): 19 s on one H100.", "r²SCAN+rVV10 single point of the bulk crystal in our DFT code, with a search for lower electronic states (3 atoms): 7 s on 16 vCPUs (AMD EPYC).", "rev-vdW-DF2 single point of the bulk crystal in our DFT code, with a search for lower electronic states (3 atoms): 6 s on 16 vCPUs (AMD EPYC).", "RPBE single point of the bulk crystal in our DFT code, with a search for lower electronic states (3 atoms): 6 s on 16 vCPUs (AMD EPYC).", "HSE06-D3(BJ) single point of the bulk crystal in our DFT code, with a search for lower electronic states (3 atoms): 14 s on one H100.", "ωB97M-V single point of the bulk crystal in our DFT code, with a search for lower electronic states (3 atoms): 23 s on one H200."]}